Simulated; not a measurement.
{"material": "amorphous N₅₂Si₄₈ at 2.982 g/cm³", "nominal_atomic_percent": {"N": 52.0, "Si": 48.0}, "how_its_cells_were_made": "Learned potentials (NEPs) cooled 6 melts of about 100 atoms (starting temperature 4300 to 4800 K) at 7.7 to 480 K/ps, at the stated density. Of several coolings of each, the amorphous one of lowest energy was annealed by the learned potential PET-MAD. The amorphous ones were 6 from NEP89. VASP, in r²SCAN+rVV10 without spin, then relaxed each glass's atoms at 0 K. Springs hindered gas molecules from forming while it was hot. The density is an input. So fast a quench leaves far more dangling bonds than a real film has, and the composition may really crystallise or unmix.", "cell": "Number 3 of 6. One cell's values scatter about the glass's.", "atoms_in_the_cell": {"N": 52, "Si": 48}, "structure": {"method": "A learned potential's quench, last relaxed in r²SCAN+rVV10 by our DFT code.", "cubic_cell_side_angstrom": 10.496, "positions_angstrom": {"N": [[10.08, 10.12, 6.17], [7.63, 3.59, 5.3], [1.29, 10.18, 3.76], [2.51, 1.31, 2.19], [6.06, 7.29, 3.69], [9.17, 6.56, 7.23], [6.11, 4.84, 7.69], [1.01, 6.0, 3.13], [8.13, 8.88, 8.24], [3.81, 3.72, 8.95], [3.74, 9.21, 8.8], [3.2, 1.19, 7.81], [2.17, 7.36, 10.08], [6.08, 0.09, 8.76], [9.56, 4.12, 8.59], [6.98, 2.38, 1.42], [4.06, 1.29, 10.38], [8.87, 6.08, 4.47], [0.95, 2.33, 4.5], [4.46, 3.18, 1.97], [10.41, 5.27, 0.48], [1.51, 2.38, 10.01], [3.91, 5.71, 2.67], [1.28, 5.31, 8.38], [7.85, 8.64, 5.55], [2.3, 9.59, 6.12], [0.5, 2.12, 7.34], [6.69, 2.65, 9.08], [2.77, 8.26, 3.55], [3.7, 6.15, 7.58], [9.56, 3.97, 3.05], [10.38, 1.59, 1.99], [2.76, 6.0, 5.09], [5.08, 4.69, 5.03], [5.08, 0.53, 2.47], [5.55, 7.24, 6.35], [3.64, 1.4, 4.82], [0.14, 7.68, 5.2], [5.45, 2.39, 6.69], [2.76, 3.55, 6.39], [6.77, 1.17, 4.06], [0.26, 4.68, 5.88], [5.94, 4.7, 0.17], [1.15, 9.92, 8.6], [6.74, 4.79, 2.87], [1.69, 3.79, 1.9], [7.71, 0.94, 6.64], [0.93, 9.49, 1.02], [8.0, 6.25, 9.77], [5.07, 9.58, 4.98], [5.35, 7.02, 9.4], [10.31, 7.59, 9.53]], "Si": [[5.14, 0.61, 4.21], [7.53, 9.92, 9.5], [5.59, 3.95, 9.11], [1.03, 8.75, 9.9], [10.24, 5.2, 7.44], [3.21, 4.08, 2.65], [2.62, 6.59, 3.47], [9.23, 0.95, 9.68], [6.46, 6.38, 0.08], [0.06, 2.69, 8.94], [2.16, 9.47, 2.31], [5.42, 6.4, 7.8], [6.79, 0.93, 2.31], [6.21, 8.25, 5.15], [10.46, 0.41, 7.69], [4.73, 10.28, 9.78], [2.1, 1.19, 3.92], [5.46, 5.68, 3.6], [3.79, 6.95, 6.09], [3.79, 2.03, 6.46], [4.39, 9.03, 1.24], [9.94, 2.31, 3.54], [8.83, 7.39, 8.71], [10.0, 0.05, 1.18], [3.46, 8.86, 5.07], [8.17, 4.62, 3.91], [0.16, 6.02, 4.63], [3.84, 7.83, 9.89], [2.64, 10.01, 7.78], [6.51, 1.48, 7.81], [6.04, 3.8, 1.64], [2.84, 4.76, 7.94], [0.78, 9.3, 5.25], [8.92, 4.76, 10.1], [4.09, 1.56, 1.58], [7.84, 9.55, 1.38], [8.96, 7.33, 5.65], [0.32, 4.82, 2.08], [0.89, 6.25, 9.83], [0.99, 3.11, 6.02], [6.27, 7.89, 2.0], [8.44, 9.83, 6.73], [7.85, 2.62, 10.42], [3.36, 4.4, 4.92], [7.95, 1.86, 5.09], [3.09, 2.17, 9.3], [6.15, 3.94, 6.18], [1.33, 2.24, 1.26]]}}, "density": {"method": "It's an input.", "g_per_cm3": 2.98}, "pressure": {"method": "The static pressure at that density, in r²SCAN+rVV10 by our DFT code.", "known_error": "It was within 1.5 GPa of VASP's in 19 films. It depends on the quench, and isn't a prediction of a deposited film's stress.", "gpa": -0.4}, "thermal_conductivity": {"method": "Calculated by the harmonic theory of Allen and Feldman, in r²SCAN+rVV10 without spin, by our plane-wave PAW DFT code. That relaxed the cell's atoms again at its volume, to 0.003 eV/Å, and found its force constants by perturbation theory, at 500 eV and the k-point (¼, ¼, ¼). They were interpolated to 4×4×4 wavevectors, with the long-ranged forces of the Born charges. A mode's diffusivity sums its couplings to the others by the heat flux, and we gave that sum's delta function a Gaussian's standard deviation of 1.7 meV, which is four spacings of the lower half of the modes. The modes have Bose–Einstein statistics, and the structure is frozen at every temperature. Anharmonicity, the long free paths of sound waves, any electrons' heat and a film's interfaces are left out.", "known_error": "It failed its check, and can read far too low. For 17 films of silicon nitride, silicon and carbon at room temperature, it gave a median 0.7 of the measured value, and 0.4 to 1.0 for eight in ten. It told them apart no better than one constant does. Hydrogenated silicon came out at a third of the measured value, and a bulk diamond-like carbon at under a tenth. Three carbon films read 0.8 to 1.5 at room temperature, and 0.4 to 0.9 at 100 K.", "cautions": ["Some of these results are doubtful; see the notes after them."], "at_300_k_w_per_m_k": 1.37, "along_x_y_and_z_at_300_k_w_per_m_k": [1.33, 1.4, 1.38], "by_temperature_w_per_m_k": {"100 K": 0.511, "150 K": 0.827, "200 K": 1.07, "250 K": 1.24, "300 K": 1.37, "400 K": 1.54, "500 K": 1.64, "600 K": 1.71}, "notes_on_the_results": {"cautions": ["In this cell, halving or doubling the Gaussian changes the value at 300 K by 10%.", "In this cell, halving or doubling the Gaussian changes the value at 100 K by 24%."]}}, "dielectric_response": {"method": "Perturbation theory in r²SCAN+rVV10 by our DFT code, on a shifted 2×2×2 mesh, with the ions' part from the harmonic modes at Γ. One soft mode can dominate that part in a cell.", "known_error": "These weren't checked against measurements, and defect levels in a quenched cell's gap can inflate them. In 16 cells the electronic constant was a median 7% above that of a method in VASP, and the static one 11%.", "electronic_dielectric_constant": 5.5, "static_dielectric_constant": 9.92, "mean_born_charges_e": {"N": -2.68, "Si": 2.91}}, "run_times": ["r²SCAN+rVV10 relaxation, perturbation theory with a field and Allen–Feldman sums in our DFT code (100 atoms): 613 s on 16 vCPUs (AMD EPYC)."]}